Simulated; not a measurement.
{"formula": "Na2TlAgBr6", "space_group": "R3", "property": "spin–orbit splittings at the band edges", "method": {"name": "r²SCAN with spin–orbit coupling", "program": "dft", "known_error": "In our tests on 11 semiconductors with no atom heavier than tellurium, r²SCAN's split-off energies were typically 5% under the measured ones (in Carrier and Wei, arXiv:cond-mat/0403409), while its gaps are usually too narrow, and its spin splittings have had only one test against measurement (Sakano et al., arXiv:1205.3005)."}, "notes": ["The bands, and so the gap, were made self-consistent with spin–orbit coupling, with no atom moved.", "Coordinates of k are in the reciprocal axes of the conventional cell.", "The remaining notes are on the crystal's structure and ground state.", "r²SCAN+rVV10 puts Cu's and Ag's filled d levels too high, so such a compound's gap is typically 1 to 2 eV too narrow, and can close."], "caution": "Some of these results are doubtful; see the notes after them.", "structure": {"cell": {"a": 7.198, "c": 19.263}, "sites": [["Na", "3a", 0, 0, 0], ["Na", "3a", 0, 0, 0.4949], ["Tl", "3a", 0, 0, 0.6904], ["Ag", "3a", 0, 0, 0.1958], ["Br", "9b", 0.0348, 0.6841, 0.2667], ["Br", "9b", 0.04, 0.3408, 0.7681]], "relaxed_in": "r²SCAN+rVV10", "starting_structure": "a calculated one from the Alexandria database"}, "values": {"r²SCAN_gap_without_the_coupling_eV": 0.74, "r²SCAN_gap_with_the_coupling_eV": 0.74, "valence_top_at": "near k = (0, 0, 0.13)", "conduction_bottom_at": "Γ", "valence_spin_splitting_meV": 20, "valence_spin_splitting_coefficient_α_eV_Å": 0.29, "conduction_spin_splitting_meV": 0, "conduction_spin_splitting_coefficient_α_eV_Å": 0.09}, "ground_state": {"method": "r²SCAN+rVV10", "program": "dft", "energy_above_hull_meV_per_atom": 13, "magnetic_order": "none"}, "notes_on_the_results": {"notes": ["r²SCAN's gap with the coupling, 0.74 eV, is well under HSE06's with spin–orbit coupling, 1.33, which can make the spin splittings many times too large.", "Without the coupling, neither edge is a threefold level that lies clear of the other bands, so no split-off energy is given.", "Spins at the valence edge: the band's two branches lie 20 meV apart. The edge lies 0.041 Å⁻¹ from Γ, where time reversal makes them meet, and 7.4 meV higher than the band there. Near Γ they part by 2αk, with a linear coefficient α of 0.29 eV Å along [0 0 1] and next to nothing across it. The spins keep mostly to one axis, along [0 0 1]. Their component along it makes up 100% of their squared length, with each direction of k weighted by its splitting squared. Rashba's pattern makes up 0% of the spins' squared length, with the same weights.", "Spins at the conduction edge: the band's two branches lie within 1 meV of each other. Near Γ they part by 2αk, with a linear coefficient α of 0.09 eV Å across [0 0 1] and next to nothing along it. The spins circle round the point at right angles to k, in Rashba's pattern. Their component along any one axis makes up at most 50% of their squared length, with each direction of k weighted by its splitting squared. Rashba's pattern makes up 94% of the spins' squared length, with the same weights."]}, "run_times": {"this_property": ["r²SCAN single point, 2 runs (10 atoms): 10 s (50 k-points) and 22 s (162 k-points) on 4 vCPUs (Intel Xeon).", "r²SCAN single point with band energies (10 atoms, 98 k-points, bands at 88 k-points): 9 s on 16 vCPUs (AMD EPYC).", "r²SCAN single point with band energies, 2 runs (10 atoms, 98 k-points): 13 s (bands at 4 k-points) and 13 s (bands at 7 k-points) on 4 vCPUs (Intel Xeon).", "r²SCAN+SOC single point with band energies (10 atoms, 4×4×4 k-mesh, with a search for the band edges over many further k-points): 25 s on 16 vCPUs (Intel Xeon).", "Together these used 13 vCPU-minutes."]}}